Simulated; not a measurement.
{"formula": "Ba4Ni3C5", "space_group": "C2/m", "property": "plasma frequency and Fermi velocity", "method": {"name": "r²SCAN", "program": "The DFT code and BoltzTraP2 26.3.1", "known_error": "In our tests on 28 metals, its plasma frequencies missed the measured ones by 13% in the median and were mostly too high, most of all in the magnets Fe and FeSn, at 1.7 and 2.6 times the measured."}, "notes": ["BoltzTraP2 interpolated the bands from 676 irreducible k-points. The sums over the Fermi surface are at 300 K, without spin–orbit coupling. The plasma frequency is Drude's, unscreened. All electrons are taken to have one mean free path λ, which isn't calculated. Correlations that make electrons heavier are left out."], "values": {"plasma_frequency_eV": 1.36, "rms_fermi_velocity_1e5_m_per_s": 2.11, "resistivity_times_mean_free_path_1e-16_ohm_m2": 62.6, "lowest_plasma_frequency_eV": 0.7, "highest_plasma_frequency_eV": 1.83, "resistivity_times_mean_free_path_along_best_axis_1e-16_ohm_m2": 37.5, "resistivity_times_mean_free_path_along_worst_axis_1e-16_ohm_m2": 186}, "structure": {"cell": {"a": 11.74, "b": 4.018, "c": 10.65, "beta": 106.72}, "sites": [["Ba", "4i", 0.0972, 0, 0.3944], ["Ba", "4i", 0.2499, 0, 0.8458], ["Ni", "2a", 0, 0, 0], ["Ni", "4i", 0.4651, 0, 0.1544], ["C", "2b", 0, 0.5, 0], ["C", "4i", 0.3476, 0, 0.3801], ["C", "4i", 0.408, 0, 0.296]], "relaxed_in": "r²SCAN", "starting_structure": "a calculated one, made by putting other elements into a structure from the Materials Project or the Crystallography Open Database and relaxing it with the learned potential PET-OMat"}, "ground_state": {"method": "r²SCAN", "program": "dft", "energy_above_hull_meV_per_atom": 37, "magnetic_order": "none"}, "notes_on_the_results": {"notes": ["The plasma frequency is 1.83 eV along b, 1.31 at 6° from c and 0.70 at 6° from the normal to the bc plane, with a root mean square of 1.36. On their own k-mesh, these sums have 0.32 states per eV and atom at the Fermi level.", "The resistivity times λ is 37.5 × 10⁻¹⁶ Ω m² along b, 63.0 at 4° from c and 186 at 4° from the normal to the bc plane, with a harmonic mean of 62.6."]}, "run_times": {"this_property": ["r²SCAN single point with band energies, 5 runs (12 atoms, 200 k-points): from 13 s (bands at 111 k-points) to 29 s (bands at 676 k-points) on 16 vCPUs (AMD EPYC), summing to 1.9 min.", "BoltzTraP2, band interpolation and Boltzmann transport, 3 runs (12 atoms): from 3 s (5 bands, 111 irreducible k-points) to 3 s (6 bands, 676 irreducible k-points) on 4 vCPUs (AMD EPYC), summing to 9 s.", "Together these used 31 vCPU-minutes."]}}